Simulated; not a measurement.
{"formula": "Cs2HfF6", "space_group": "P-3m1", "property": "infrared spectrum", "method": {"name": "r²SCAN, from the harmonic vibrations at Γ and the Born charges", "program": "dft", "known_error": "In our tests of r²SCAN on 200 measured infrared and Raman lines of 41 crystals, half of the frequencies were within 1.6% and nine in ten within 7%, soft ones worst, but no intensity was compared with a measurement."}, "notes": ["By symmetry, the optical modes are 3A1g + 4Eg, seen in Raman spectra alone; 3A2u + 4Eu, seen in infrared spectra alone; and A1u + A2g, seen in neither.", "Only a few kinds of bond are examined in naming a mode's motion, so it may also stretch others.", "The lines are at their harmonic, transverse frequencies. Stability away from Γ wasn't calculated. Intensities are areas, averaged over directions and for a mole of the formula as it's written. A relative one has the largest as 100, and is null where symmetry forbids the line. Brackets give the direction of the field that is absorbed. Only the main shares of the kinetic energy are given.", "The values leave out spin–orbit coupling.", "The remaining notes are on the crystal's structure and ground state.", "The gap of a halide in r²SCAN is typically 25 to 35% too narrow, by our tests."], "caution": "The crystal's structure or ground state is in some doubt; see the notes after the results.", "structure": {"cell": {"a": 6.382, "c": 4.982}, "sites": [["Cs", "2d", "1/3", "2/3", 0.3033], ["Hf", "1a", 0, 0, 0], ["F", "6i", 0.1514, 0.8486, 0.7778]], "relaxed_in": "r²SCAN", "starting_structure": "a measured one from the Crystallography Open Database"}, "values": {"infrared_active_lines": 7, "strongest_line_cm-1": 469, "its_intensity_km_per_mol": 872, "total_intensity_km_per_mol": 1905, "highest_polar_longitudinal_frequency_cm-1": 532, "lines": [{"frequency_cm-1": 57, "symmetry": "A1g", "relative_intensity": null, "raman_active": true, "kinetic_energy": "Cs 100%"}, {"frequency_cm-1": 66, "symmetry": "A2u (∥ c)", "relative_intensity": 5, "raman_active": false, "kinetic_energy": "Cs 52%, Hf 30%, F 18%"}, {"frequency_cm-1": 67, "symmetry": "Eg", "relative_intensity": null, "raman_active": true, "kinetic_energy": "Cs 70%, F 30%"}, {"frequency_cm-1": 73, "symmetry": "A2g", "relative_intensity": null, "raman_active": false, "kinetic_energy": "F 100%", "motion": "turns HfF₆ groups"}, {"frequency_cm-1": 77, "symmetry": "Eg", "relative_intensity": null, "raman_active": true, "kinetic_energy": "F 70%, Cs 30%", "motion": "turns HfF₆ groups"}, {"frequency_cm-1": 79, "symmetry": "Eu (⊥ c)", "relative_intensity": 16, "raman_active": false, "kinetic_energy": "Cs 52%, Hf 25%, F 23%"}, {"frequency_cm-1": 136, "symmetry": "Eu (⊥ c)", "relative_intensity": 0, "raman_active": false, "kinetic_energy": "F 100%", "motion": "bends HfF₆ groups"}, {"frequency_cm-1": 154, "symmetry": "A1u", "relative_intensity": null, "raman_active": false, "kinetic_energy": "F 100%", "motion": "bends HfF₆ groups"}, {"frequency_cm-1": 162, "symmetry": "A2u (∥ c)", "relative_intensity": 16, "raman_active": false, "kinetic_energy": "F 75%, Hf 25%", "motion": "bends HfF₆ groups"}, {"frequency_cm-1": 198, "symmetry": "Eu (⊥ c)", "relative_intensity": 34, "raman_active": false, "kinetic_energy": "F 73%, Hf 27%", "motion": "bends HfF₆ groups"}, {"frequency_cm-1": 233, "symmetry": "Eg", "relative_intensity": null, "raman_active": true, "kinetic_energy": "F 100%", "motion": "bends HfF₆ groups"}, {"frequency_cm-1": 244, "symmetry": "A1g", "relative_intensity": null, "raman_active": true, "kinetic_energy": "F 100%", "motion": "bends HfF₆ groups"}, {"frequency_cm-1": 463, "symmetry": "A2u (∥ c)", "relative_intensity": 46, "raman_active": false, "kinetic_energy": "F 86%", "motion": "stretches Hf–F antisymmetrically"}, {"frequency_cm-1": 469, "symmetry": "Eu (⊥ c)", "relative_intensity": 100, "raman_active": false, "kinetic_energy": "F 84%, Hf 16%", "motion": "stretches Hf–F antisymmetrically"}, {"frequency_cm-1": 477, "symmetry": "Eg", "relative_intensity": null, "raman_active": true, "kinetic_energy": "F 100%", "motion": "stretches Hf–F antisymmetrically"}, {"frequency_cm-1": 581, "symmetry": "A1g", "relative_intensity": null, "raman_active": true, "kinetic_energy": "F 100%", "motion": "stretches Hf–F symmetrically"}]}, "ground_state": {"method": "r²SCAN", "program": "dft", "energy_above_hull_meV_per_atom": 0, "magnetic_order": "none"}, "notes_on_the_results": {"notes": ["The Born charges, as means over directions and each element's atoms, are 1.36 for Cs, 4.38 for Hf and −1.18 for F. A line's dipole needn't follow from the mean Born charges, since their principal values run from −1.86 to −0.78 for F.", "The remaining notes are on the crystal's structure and ground state.", "Learned potentials relaxed some other structures of this formula and put them higher, and DFT didn't calculate them, so one may still be lower."]}, "run_times": {"this_property": ["r²SCAN DFPT Γ-point phonons, permittivity and Born charges with their ground state (9 atoms, 60 k-points, further k-points of its own for the field's response): 32 s on 4 vCPUs (AMD EPYC)."]}}